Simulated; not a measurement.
{"formula": "CrPO4", "space_group": "Cmcm", "property": "vacancy", "of": {"defect": "O vacancy", "site": ["O", "8f", 0, 0.2459, 0.0429], "charge": 0}, "method": {"name": "r²SCAN+U (U = 1 eV on Cr) supercell, relaxed in a fixed cell", "program": "dft", "known_error": ""}, "notes": ["It is in an antiferromagnetic supercell of 96 atoms that repeats every 10.4 Å.", "With a U, the energy of elemental O has a shift that is fitted to measured formation enthalpies.", "In the compound the chemical potential of O is at most its element's, and wherever it is lower, the vacancy costs less by as much.", "Only the neutral defect was calculated, though in a crystal with a gap a charged one may cost less.", "An element's sites are numbered in the order in which the structure lists them.", "The remaining notes are on the crystal's structure and ground state.", "In our tests on oxides, the gap in r²SCAN with a U missed measured ones by 0.5 eV on average, and was about as often too wide as too narrow.", "r²SCAN+U can choose the wrong magnetic order, or give one to a crystal that really has none."], "caution": "Some of these results are doubtful; see the notes after them.", "values": {"formation_energy_with_its_atom_put_in_its_element_eV": 4.53, "element_as": "O₂'s fitted energy", "change_of_net_moment_muB": 0.0}, "structure": {"cell": {"a": 5.184, "b": 7.79, "c": 6.134}, "sites": [["Cr", "4a", 0, 0, 0], ["P", "4c", 0, 0.3496, 0.25], ["O", "8f", 0, 0.2459, 0.0429], ["O", "8g", 0.2454, 0.4697, 0.25]], "relaxed_in": "r²SCAN+U (U = 1 eV on Cr)", "starting_structure": "a calculated one from the Materials Project"}, "ground_state": {"method": "r²SCAN+U", "program": "dft", "energy_above_hull_meV_per_atom": 0, "magnetic_order": "antiferromagnetic"}, "notes_on_the_results": {"notes": ["Of the sites that DFT relaxed, the cheapest is O1.", "Relaxing moves the nearest atom, P, by 0.19 Å inwards.", "The crystal's gap in r²SCAN+U is 2.48 eV, and the vacancy leaves no level deep in it, and no free electrons or holes. Its empty levels lie down to about 0.1 eV under the conduction band, and its filled levels lie in the valence band or near it, so any electrons that it frees lie that low, which doesn't rule out a deep donor.", "Taken as a simple anion's, the vacancy frees two electrons. A U can hold them on single atoms, so relaxations were started with them on chosen atoms, and with none chosen. In the lowest, no single atom with a U takes up much of them. Every start ended in that state. Other placements may be lower.", "A learned potential (PET-OMat) gave DFT its first guess, and found no other low minimum by pushing the atoms around this vacancy. A further site was relaxed only with that potential, which puts O2 higher, though it can misrank them."]}, "run_times": {"this_property": ["The learned potential PET-OMat, relaxations of a supercell with a vacancy (95 atoms, 2 defect positions): 73 s on 16 vCPUs (AMD EPYC).", "r²SCAN+U relaxation in a fixed cell, 4 runs (8 k-points, spin-polarised): from 51 s (95 atoms, 5 steps) to 1.7 min (95 atoms, 6 steps) on 16 vCPUs (AMD EPYC), summing to 5.2 min.", "r²SCAN+U single point (12 atoms, 64 k-points, spin-polarised): 13 s on 4 vCPUs (AMD EPYC).", "r²SCAN+U single point, 2 runs (spin-polarised): 9 s (12 atoms, 216 k-points) and 2.5 min (95 atoms, 3×3×3 k-mesh) on 16 vCPUs (AMD EPYC).", "Together these used 2.5 vCPU-hours.", "Its runs, timed or not, include those on the perfect crystal, but not any shared ones behind its element's energy."]}}